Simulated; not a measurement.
{"formula": "AgPuRuO6", "space_group": "C2/c", "property": "magnetic ground state among collinear orders", "method": {"name": "r²SCAN+U (U = 1 eV on Pu)", "program": "dft", "known_error": "Our tests don't give its error for the magnetic order of a compound of Np or Pu, and it can choose the wrong order, or give one to a crystal that really has none."}, "notes": ["The moments are spins alone, and a site's is that within a sphere whose radius is about 0.4 of its atom's shortest bond. That holds only a third to three quarters of a 4d or 5d ion's spin.", "A label such as O1 counts that element's sites, in the structure's order.", "The values with spin–orbit coupling rest on a further run, with no atom moved and the spins started along c. All the others leave it out. A small change in an actinide's spin doesn't show that the coupling matters little.", "The moments on plutonium are the spins alone, without the orbital moment, which opposes the spin and is usually as large or larger. The real moments on plutonium, and their order, may be quite different, or they may vanish.", "The magnetic orders were compared without spin–orbit coupling, which is strong on Ru, and can change which is lowest."], "caution": "Some of these results are doubtful; see the notes after them.", "values": {"magnetic_order": "antiferromagnetic", "kind_of_order_is_decided_in_this_method": true, "net_moment_μB_per_formula_unit": 0.0, "site_moments_μB": {"Ag": [0.24, -0.24], "Pu": [2.72, -2.72], "Ru": [1.16, -1.16], "O1": [0.15, -0.15], "O2": [0.13, -0.13]}, "with_spin_orbit": {"sizes_of_spin_moments_μB": {"Ag": 0.24, "Pu": 2.55, "Ru": 1.16, "O": {"from": 0.01, "to": 0.15}}}, "without_it_on_the_same_k_points": {"sizes_of_spin_moments_μB": {"Ag": 0.24, "Pu": 2.72, "Ru": 1.17, "O": {"from": 0.0, "to": 0.15}}}}, "structure": {"cell": {"a": 5.165, "b": 9.941, "c": 9.347, "beta": 90.61}, "sites": [["Ag", "4a", 0, 0, 0], ["Pu", "4e", 0, 0.3013, 0.25], ["Ru", "4e", 0, 0.6242, 0.25], ["O", "8f", 0.1583, 0.49, 0.3604], ["O", "8f", 0.1795, 0.2213, 0.8576], ["O", "8f", 0.2017, 0.1446, 0.3722]], "relaxed_in": "r²SCAN+U (U = 1 eV on Pu)", "starting_structure": "a calculated one from the Alexandria database"}, "ground_state": {"method": "r²SCAN+U", "program": "dft", "energy_above_hull_meV_per_atom": 90}, "notes_on_the_results": {"notes": ["By their coarse meshes of k-points, the list's energies can be several meV off.", "The runs in the list of orders had another structure, spin state or filling of the orbitals than the ground state, so their energies don't measure the coupling of its spins.", "The crystal's relaxation began in space group P-31c with 18 atoms in the primitive cell, and didn't keep that symmetry.", "Spins are parallel out to 3.13 Å, and opposed in all of the Pu–Ru pairs at 3.21 Å.", "This is the lowest state found from 38 collinear starts. The list's distances and energies, per Pu or Ru atom, are from rougher runs with fewer k-points, on one structure from earlier in the search, far from the final one. With the two compared states relaxed and with the full k-points, this state lies 23 meV per Pu or Ru atom below parallel spins. The list leaves out further states, from +40 up.", "Parallel spins gain 87 meV per Pu or Ru atom by a distortion that changes the crystal's symmetry, to which an opposed order led, and the comparison allows for that. Much of that gain may come from another filling of the f orbitals, and not from the atoms' moves.", "The electrons with a U may settle in several states, and this is the lowest that a search found in this cell. The orbitals with a U have less symmetry than the starting structure, and the atoms were free to follow. An order of f orbitals can distort a crystal far more here than it really does.", "The ground state's band edges weren't searched for again with spin–orbit coupling, so its gap with that may be too wide.", "The crystal has moments on Ru, which has no U, and in our tests on such compounds so narrow a gap in r²SCAN+U was typically a seventh of HSE06's."]}}